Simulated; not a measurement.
{"formula": "LiCuF3", "space_group": "Cc", "property": "a calculation that gave no result", "of": {"calculation": "magnetocrystalline anisotropy", "settings": {"functional": "r2SCAN", "self-consistent": false}}, "method": {"name": "magnetocrystalline anisotropy, for the crystal as relaxed in r²SCAN+U (U = 3 eV on Cu)", "program": "dft"}, "notes": ["The remaining notes are on the crystal's structure and ground state.", "In our tests on five chlorides and bromides, the gap in r²SCAN with a U was up to 1.5 eV too narrow. We have tested no fluoride, whose gap may be several eV too narrow.", "r²SCAN+U can choose the wrong magnetic order, or give one to a crystal that really has none.", "With a U, an order of the d orbitals can distort a crystal far more than it really does."], "structure": {"cell": {"a": 8.855, "b": 5.028, "c": 5.718, "beta": 125.73}, "sites": [["Li", "4a", 0, 0.239, 0], ["Cu", "4a", 0.1977, 0.2533, 0.6106], ["F", "4a", 0.1061, 0.0371, 0.8473], ["F", "4a", 0.2599, 0.4211, 0.3102], ["F", "4a", 0.4462, 0.0929, 0.8394]], "relaxed_in": "r²SCAN+U (U = 3 eV on Cu)", "starting_structure": "a calculated one from the Alexandria database"}, "ground_state": {"method": "r²SCAN+U", "program": "dft", "energy_above_hull_meV_per_atom": 14, "magnetic_order": "antiferromagnetic"}, "notes_on_the_results": {"notes": ["The anisotropy is not settled, since second variation couldn't be solved, and self-consistent runs alone aren't made for an order of so low a symmetry. The finest k-mesh has 48 points, with a smearing of 0.05 eV.", "The remaining notes are on the crystal's structure and ground state.", "The crystal's relaxation began in space group R3c with 10 atoms in the primitive cell, and didn't keep that symmetry."]}, "run_times": {"this_calculation": ["r²SCAN single point with force-theorem magnetic anisotropy, stopped by an error (20 atoms, 48 k-points, spin-polarised): 51 s on 16 vCPUs (Intel Xeon).", "r²SCAN single point (20 atoms, 48 k-points, spin-polarised): 90 s on 4 vCPUs (Intel Xeon).", "pymatgen, Ewald sums of magnetic dipoles: 1 s on 4 vCPUs (AMD EPYC).", "Together these used 20 vCPU-minutes."]}}